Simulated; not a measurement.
{"formula": "SrTa2V2O11", "space_group": "Cm", "property": "refractive index and optical absorption", "method": {"name": "r²SCAN by independent particles, moved to HSE06's gap, without excitons, local fields, phonons or spin–orbit coupling", "program": "dft", "known_error": "In our tests on 54 crystals with direct gaps over 1.2 eV, it missed the refractive index measured below the gap by 3% on average, while Abbe numbers were about a quarter too high, and absorption near the edge was often only half the measured."}, "notes": ["The onsets share the error of HSE06's gap. In our tests on 35 oxides of early transition metals to which it gave over 4 eV, HSE06's gap was always wider than the measured one, mostly an edge of absorption, by 1.0 eV on average.", "The remaining notes are on the crystal's structure and ground state.", "In our tests on thirteen oxides of pentavalent V, the gap in r²SCAN was from 13% narrower than the measured one to 30% wider, and more often wider."], "caution": "Some of these results are doubtful; see the notes after them.", "values": {"refractive_index_at_long_wavelengths": 2.02, "electronic_permittivity": 4.1, "refractive_index_at_589_nm": 2.09, "birefringence_at_long_wavelengths": 0.008, "birefringence_at_589_nm": 0.005, "abbe_number": 23, "onset_of_direct_absorption_at_1_per_μm_eV": 4.42, "onset_above_band_gap_eV": 0.2, "onset_of_direct_absorption_at_10_per_μm_eV": 4.86, "direct_absorption_at_589_nm_per_μm": 0, "efficiency_of_an_ideal_solar_cell_0.5_μm_thick_by_direct_absorption_percent": 0.0}, "structure": {"cell": {"a": 9.527, "b": 5.549, "c": 9.515, "beta": 109.22}, "sites": [["Sr", "2a", 0, 0, 0], ["Ta", "2a", 0.0858, 0, 0.3892], ["Ta", "2a", 0.8266, 0, 0.6119], ["V", "2a", 0.3655, 0, 0.1852], ["V", "2a", 0.5732, 0, 0.8155], ["O", "2a", 0.2313, 0, 0.2701], ["O", "2a", 0.2725, 0, 1.0066], ["O", "2a", 0.5996, 0, -0.0059], ["O", "2a", 0.746, 0, 0.7882], ["O", "2a", 0.9288, 0, 0.4705], ["O", "4b", 0.1932, 0.2504, 0.5154], ["O", "4b", 0.4742, 0.2597, 0.2267], ["O", "4b", 0.4739, 0.2594, 0.7453]], "relaxed_in": "r²SCAN", "starting_structure": "a calculated one from the Open Quantum Materials Database"}, "ground_state": {"method": "r²SCAN", "program": "dft", "energy_above_hull_meV_per_atom": 0, "magnetic_order": "none"}, "notes_on_the_results": {"notes": ["Every transition is moved up by 1.05 eV, which makes the least direct gap 4.22 eV, as in HSE06. That is also its band gap.", "The transition across r²SCAN's least direct gap, at Γ, is weak: its Kane energy 2|p|²/m is 0.07 eV, as a mean over polarisations. The first transition at that point whose mean Kane energy is 1 eV or more lies 0.57 eV higher.", "Some polarisation reaches 1 per μm at 4.33 eV, and at 4.49 eV all of them do, a spread of 0.16 eV.", "Up to 11 eV, the mean ε₂, smoothed, has peaks of 7.4 at 6.3 eV, 4.3 at 8.2 eV, 3.8 at 9.2 eV and 2.4 at 10.6 eV.", "Spin–orbit coupling, which is left out, narrows the least direct gap by 0.07 eV, and may move the onsets by as much."]}, "run_times": {"this_property": ["HSE06 single point with band energies (16 atoms, 24 k-points, bands at 1 k-point): 49 s on 16 vCPUs (AMD EPYC).", "r²SCAN single point with independent-particle optics, 2 runs (16 atoms, 75 k-points): 23 s (1 k-point for the optics, 52 empty bands) and 5.0 min (76 empty bands) on 4 vCPUs (AMD EPYC).", "Together these used 35 vCPU-minutes."]}}